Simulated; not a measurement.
{"formula": "BaPdMoO6", "space_group": "P312", "property": "refractive index and optical absorption", "method": {"name": "r²SCAN by independent particles, moved to HSE06's gap, without excitons, local fields, phonons or spin–orbit coupling", "program": "dft", "known_error": "In our tests on 54 crystals with direct gaps over 1.2 eV, it missed the refractive index measured below the gap by 3% on average, while Abbe numbers were about a quarter too high, and absorption near the edge was often only half the measured."}, "notes": ["If this gap lies between the filled and the empty d levels of Pd, excitations within that shell can absorb light far below it.", "The onsets share the error of HSE06's gap. We have no test on such crystals, and in our tests on nine compounds of Pd, Pt or Ir without moments, none an oxide, fluoride or chloride, HSE06 missed the measured gap by 0.3 eV on average, either way.", "Coordinates of k are in the reciprocal axes of the conventional cell.", "The remaining notes are on the crystal's structure and ground state.", "In our tests on compounds of Rh, Ir, Pd, Pt or Au with oxygen or a halogen, the gap in r²SCAN was typically 30 to 50% narrower than HSE06's, which may itself be too wide."], "caution": "Some of these results are doubtful; see the notes after them.", "values": {"refractive_index_at_long_wavelengths": 2.33, "electronic_permittivity": 5.42, "refractive_index_at_589_nm": 2.49, "refractive_index_at_589_nm_by_polarisation": {"across c": 2.59, "along c": 2.26}, "birefringence_at_long_wavelengths": 0.266, "birefringence_at_589_nm": 0.335, "abbe_number": 9.6, "onset_of_direct_absorption_at_1_per_μm_eV": 2.93, "onset_above_band_gap_eV": 0.06, "onset_of_direct_absorption_at_10_per_μm_eV": 3.31, "direct_absorption_at_589_nm_per_μm": 0, "efficiency_of_an_ideal_solar_cell_0.5_μm_thick_by_direct_absorption_percent": 5.3}, "structure": {"cell": {"a": 5.258, "c": 5.682}, "sites": [["Ba", "1a", 0, 0, 0], ["Pd", "1d", "1/3", "2/3", 0.5], ["Mo", "1f", "2/3", "1/3", 0.5], ["O", "6l", 0.3911, 0.0107, 0.3097]], "relaxed_in": "r²SCAN", "starting_structure": "a calculated one from the Alexandria database"}, "ground_state": {"method": "r²SCAN", "program": "dft", "energy_above_hull_meV_per_atom": 123, "magnetic_order": "none"}, "notes_on_the_results": {"notes": ["Every transition is moved up by 1.19 eV, which makes the least direct gap 2.89 eV, as in HSE06. The band gap in HSE06 is 2.86 eV, and without phonons nothing is absorbed between the two.", "The transition across r²SCAN's least direct gap, at a point near k = (0.33, 0.33, 0.01), is weak: its Kane energy 2|p|²/m is 0.09 eV, as a mean over polarisations (0.00 across c and 0.26 along c). The first transition at that point whose mean Kane energy is 1 eV or more lies 2.56 eV higher.", "Some polarisation reaches 1 per μm at 2.89 eV, and at 3.06 eV all of them do, a spread of 0.17 eV. By axis, it is first reached at 3.06 eV across c and 2.89 eV along c.", "Up to 10 eV, the mean ε₂, smoothed by 0.1 eV, has peaks of 7.7 at 4.2 eV, 8.5 at 4.7 eV and 4.9 at 9.3 eV.", "Sunlight (AM1.5G) offers 2.7 mA/cm² above the band gap of 2.86 eV, of which a film 500 nm thick on a mirror, with no reflection at its front, absorbs 2.2. With only the radiative loss of a perfect absorber with that gap, a film's efficiency would be 5.3%.", "Spin–orbit coupling, which is left out, narrows the band gap by 0.06 eV, and may move the onsets by as much."]}, "run_times": {"this_property": ["HSE06 single point with band energies (9 atoms, 81 k-points, bands at 5 k-points): 24 s on 16 vCPUs (AMD EPYC).", "r²SCAN single point with independent-particle optics (9 atoms, 150 k-points, 75-point k-mesh for the optics, 83 bands, k·p interpolation between the k-points): 35 s on 4 vCPUs (AMD EPYC).", "r²SCAN single point with independent-particle optics (9 atoms, 150 k-points, 1 k-point for the optics, 29 empty bands): 16 s on 4 vCPUs (AMD EPYC).", "Together these used 9.8 vCPU-minutes."]}}